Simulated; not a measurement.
{"formula": "BaMnAgP", "space_group": "P4/nmm", "property": "altermagnetism and spin splitting", "method": {"name": "r²SCAN", "program": "dft", "known_error": "Its classing of a given order agreed with a second analysis for all 137 antiferromagnets in our tests, so it is as sure as the calculated order and structure."}, "notes": ["In the calculated order, spins are opposed in all of the Mn–Mn pairs at 2.83 Å and in none at 4.01 Å. The real crystal's pattern can be another.", "The remaining notes are on the crystal's structure and ground state.", "r²SCAN can give a metal moments that are too large, or that the real one lacks, and can choose the wrong order."], "values": {"is_altermagnet": false, "largest_spin_moment_within_a_sphere_μB": 3.63}, "structure": {"origin_choice": 2, "cell": {"a": 4.009, "c": 11.89}, "sites": [["Ba", "2c", 0.25, 0.25, 0.2607], ["Mn", "2a", 0.75, 0.25, 0], ["Ag", "2b", 0.75, 0.25, 0.5], ["P", "2c", 0.25, 0.25, 0.8828]], "relaxed_in": "r²SCAN", "starting_structure": "a calculated one from the Alexandria database"}, "ground_state": {"method": "r²SCAN", "program": "dft", "energy_above_hull_meV_per_atom": 70, "magnetic_order": "antiferromagnetic"}, "notes_on_the_results": {"notes": ["It isn't an altermagnet, since an inversion takes one spin's atoms to the other's, which makes the two spins' bands the same at every k-point. None of the orders that were searched is one."]}}